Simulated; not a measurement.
{"formula": "VCr3Pt12", "space_group": "P4/mmm", "property": "orbital make-up of the electronic states", "method": {"name": "r²SCAN, with Löwdin's projections of the states", "program": "our DFT code", "known_error": "In our tests on 61 crystals, our DFT code and VASP agreed within 0.05 eV on a centre and 1 point on a share nine times in ten, but another choice of orbitals often changes a share by 10 to 60% of itself, and typically moves a centre by 0.1 eV, or by 0.3 for an early metal's d and 0.7 for a metal's p."}, "notes": ["Our DFT code projects the states on free atoms' orbitals, made orthogonal by Löwdin's method, and our own script averages over energy, so counts and shares are approximate.", "A shell's centre is the mean energy of the middle 80% of its filled states, over all its element's atoms, and its marks are the means around their 10% and 90% points. Its count includes its share of the bonds, so a formally empty shell has one too.", "Energies are from the Fermi level, and states are counted down to −12 eV, or −17 for V 3d and Cr 3d. A shell may have gaps between its marks, so its centre is a mean and needn't be a level. Weight in a distant band can pull a mark far out, and the centre too.", "Densities of states are of both spins, and are converged to about 5%, except beside narrow peaks and in dips. Those at the Fermi level are averaged over about 0.1 eV, so beside a steep edge they take in its tail.", "The rest of the states lies in shells that aren't named, such as most elements' outer s, or in no orbital, as between the atoms. Most metals' empty p shells aren't projected on, so their neighbours' counts and shares take in part of that weight.", "These states are calculated without spin–orbit coupling, which would split Pt 5d.", "The remaining notes are on the crystal's structure and ground state.", "r²SCAN can give a metal moments that are too large, or that the real one lacks, and can choose the wrong order."], "values": {"filled_shells": {"V 3d": {"electrons_per_atom": 3.7, "centre_eV": -2.29, "lower_mark_eV": -5.8, "upper_mark_eV": -0.3}, "Cr 3d": {"electrons_per_atom": 4.9, "centre_eV": -2.09, "lower_mark_eV": -5.3, "upper_mark_eV": -0.4}, "Pt 5d": {"electrons_per_atom": 8.9, "centre_eV": -3.74, "lower_mark_eV": -6.1, "upper_mark_eV": -1.1}}, "states_at_the_fermi_level_per_eV_per_atom": 1.18, "mean_states_per_eV_per_atom_in_ranges_from_the_fermi_level": {"−1.5 to 0 eV": 1.0, "−0.3 to 0 eV": 1.16, "0 to 0.3 eV": 1.0, "0 to 1.5 eV": 0.57}, "shares_at_the_fermi_level_percent": {"Pt 5d": 66, "Cr 3d": 23, "V 3d": 7, "the rest": 4}, "states_at_the_fermi_level_per_eV_per_atom_of_its_element": {"V 3d": 1.31, "Cr 3d": 1.45, "Pt 5d": 1.04}}, "structure": {"cell": {"a": 3.894, "c": 15.601}, "sites": [["V", "1a", 0, 0, 0], ["Cr", "1b", 0, 0, 0.5], ["Cr", "2g", 0, 0, 0.2513], ["Pt", "1c", 0.5, 0.5, 0], ["Pt", "1d", 0.5, 0.5, 0.5], ["Pt", "2h", 0.5, 0.5, 0.2491], ["Pt", "4i", 0, 0.5, 0.123], ["Pt", "4i", 0, 0.5, 0.3753]], "relaxed_in": "r²SCAN", "starting_structure": "a calculated one from the Alexandria database"}, "ground_state": {"method": "r²SCAN", "program": "our DFT code", "energy_above_hull_meV_per_atom": 0, "magnetic_order": "ferromagnetic"}, "notes_on_the_results": {"notes": ["Within 1.5 eV of the Fermi level the density of states, per eV and atom and averaged over about 0.1 eV, is highest (1.20) at −0.05 eV. Within 1.5 eV of the Fermi level it is lowest (0.31) at +0.85 eV."]}, "run_times": {"this_property": ["Our DFT code, r²SCAN single point with density of states (16 atoms, 243 k-points, 1,445-point k-mesh for the density of states, spin-polarised): 2.8 min on 16 vCPUs (Intel Xeon)."]}}